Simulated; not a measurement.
{"step": "AlH2(N(CH3)3)* → AlH(N(CH3)3)* + H*", "face": "Pt(111)", "about": "Part of a network of reactions for the thermal atomic layer deposition of Pt on itself. The slab was cut from the crystal at rev-vdW-DF2's lattice (a = 3.954 Å), and is 6.8 Å thick, with its lowest 50% of atoms held. In rev-vdW-DF2's tests of this slab with Cl, CO and an adatom, a finer k-mesh than the energies' moved an energy of adsorption by up to 0.02 eV (1.5%), a wider cell (where the site was the same) by 0.03 eV (1.7%), and more held layers by 0.04 eV (2.7%), where the percentages are of those energies' mean size.", "method": "Plane-wave PAW DFT in our DFT code. rev-vdW-DF2 made the structures and vibrations, from starts that learned potentials proposed, and r²SCAN+rVV10, optB88-vdW and RPBE are single points on those structures. optB88-vdW is close kin to rev-vdW-DF2, so their agreement shows little, and RPBE has no dispersion, so it binds large fragments too weakly. A star marks what is adsorbed. Each fragment is alone in its cell on a clean face, where a film that grows is crowded and rough. Energies are electronic, with no zero-point energy unless they say so. The slab is Pt76, with its lowest 38 atoms held, in a cell of 1.29 nm² by 27.5 Å, with a dipole correction. Its k-mesh is 2×2 shifted for structures and 3×3 shifted for energies, which are extrapolated from a Gaussian smearing of 0.2 eV. Each energy had a search for lower electronic states. rev-vdW-DF2's also tested for a magnet, and the other methods have spin only where it found one. Wavenumbers are with the slab held still, so by the reduced mass the stretch of a bond to one of its atoms is too low, by up to about half where that atom is much the lighter. Reactants and products are each at their lowest found, and apart, from runs that aren't among those timed here. Atoms count as bonded within 1.22 times the sum of their covalent radii plus 0.1 Å, and hollows of different stacking aren't told apart.", "search": "The learned potential PET-MAD began 36 scans and 80 guesses with the bonds half made, and refined the lowest, which it also tried at 24 other places. Another learned potential climbed from 32 copies of the lowest tops. DFT tried 4 of the lowest paths, and a lower one may exist. Moves between sites and conformers are taken to be faster than the step. One calculator jumped between all these structures, which is the likely cause of any warning on its trajectory's energy.", "known_errors": ["Against 15 barriers of small molecules on Ru, Rh, Ir and NiAl, derived from measurements (three are those of functionals that match molecular beams, one of them RPBE), the mean absolute error was 0.41 eV (46% of the mean size) in rev-vdW-DF2, 0.50 (55%) in r²SCAN+rVV10, 0.35 (39%) in optB88-vdW and 0.16 (18%) in RPBE. On average rev-vdW-DF2 put the 7 from the gas 0.56 eV (77%) too low, the 5 splittings on the surface 0.29 eV (31%) too low and the 3 recombinations 0.28 eV (22%) too high. In rev-vdW-DF2, 29 differences between them of over 0.2 eV (0.87 on average) were 58% off, and 86% had the right sign. So rev-vdW-DF2 missed our pass mark (0.2 eV and 25%, with differences under 50% off and 85% right in sign). RPBE met it. Trends between faces are barely tested. No measured case had a halogen, a precursor or a large ligand, or was on Mo or a silicide.", "In all 26 whole reactions that were checked against tabulated enthalpies (of metal halides, carbonyls and RuO₄), all four methods put the way from the gaseous precursor to the film too far uphill, by a mean 1.6 to 1.9 eV a molecule (47% to 57% of the mean size). Their spread doesn't show this error, and how it's shared among the steps is unknown.", "A random 162 steps were searched again on PET-MAD alone, about three times as hard and from another seed. In rev-vdW-DF2 its top was over 0.1 eV lower (about 14% of a typical barrier) in 24, and that much higher in 11. Only 10 of the lower ones were converged saddles that lead to the products, and those were at most 0.5 eV lower.", "As a test of the program alone, VASP made r²SCAN+rVV10 single points on the same structures for 1099 steps of smaller fragments without spin. Its barriers differed from our DFT code's by a mean 0.004 eV (0.6% of their mean size), and by at most 0.03."], "outcome": "On the lowest proposed path DFT couldn't converge this step's saddle, so the barrier is only an estimate, which may be too high or too low. The top is no stationary point: DFT relaxed it with its reacting coordinates held where PET-MAD's path was highest, and with springs on any other bond within the adsorbate that was about to part. Its distances from the slab were held too, as a first relaxation slid away from that point or was otherwise unsound. ", "reaction_energy_eV": {"rev-vdW-DF2": -3.42, "r²SCAN+rVV10": -3.86, "optB88-vdW": -3.28, "RPBE": -3.22, "range": "0.64 eV, 19% of their mean size (0.58 eV without RPBE)", "signs": "agree"}, "in_rev-vdW-DF2": {"apart": {"AlH2(N(CH3)3)*": "no bond to the slab", "AlH(N(CH3)3)*": "Al to 3 Pt", "H*": "H to 3 Pt"}, "at_the_top": {"bonds_to_the_slab_Å": "none, and the nearest contact is 2.50 Å", "own_bonds_Å": {"Al1–N6": 1.92, "C2–N6": 1.49, "N6–C7": 1.5, "Al1–C11": 2.52, "N6–C11": 1.51, "Al1–H15": 1.56, "Al1–H16": 1.58}, "bader_charge_e": 0.78, "bader_charges_e": {"Al1": 2.22, "C2": 0.28, "N6": -1.22, "C7": 0.23, "C11": 0.13}, "work_function_eV": {"clean": 5.95, "with_it": 3.41}, "largest_move_of_a_slab_atom_Å": 0.03, "wavenumbers_cm-1": "14i 19 22 23 64 91 131 174 203 229 267 284 324 376 396 495 537 568 717 774 927 957 1028 1030 1078 1197 1205 1220 1337 1387 1389 1395 1411 1422 1427 1447 1455 1932 2009 2728 2892 2896 2944 2981 2985 3024 3027 3048", "structure_Å": "Al1 0.00 0.00 5.11; C2 -1.99 -2.05 4.40; H3 -2.68 -1.42 4.99; H4 -2.53 -2.48 3.54; H5 -1.59 -2.85 5.03; N6 -0.86 -1.22 3.89; C7 0.09 -2.07 3.11; H8 0.87 -1.45 2.66; H9 0.54 -2.81 3.79; H10 -0.46 -2.59 2.31; C11 -1.41 -0.11 3.02; H12 -2.13 0.50 3.60; H13 -0.59 0.50 2.61; H14 -1.94 -0.55 2.14; H15 1.49 0.33 4.76; H16 -0.95 0.43 6.29"}}, "doubts": ["Some of these results are doubtful; see the notes after them."], "notes_on_the_results": {"doubts": ["AlH2(N(CH3)3)* has a pose 3.83 eV lower in rev-vdW-DF2 that counts as broken, though its Al–H distance is only 2.25 Å, so its energy depends on where a bond is taken to end.", "AlH(N(CH3)3)* has a pose 0.56 eV lower in rev-vdW-DF2 that counts as broken, though its Al–H distance is only 2.26 Å, so its energy depends on where a bond is taken to end."]}, "run_times": ["a search for a fragment's poses with the learned potential PET-MAD (92 atoms): 679 s on 16 vCPUs (Intel Xeon).", "a search for a step's saddles with the learned potential PET-MAD (92 atoms): 3,001 s on 16 vCPUs (AMD EPYC).", "rev-vdW-DF2 search for a saddle and its ends in our DFT code, with the learned potential PET-MAD choosing the steps (92 atoms): 11,730 s on 16 vCPUs (Intel Xeon).", "rev-vdW-DF2 relaxation of a slab in our DFT code (76 atoms): 85 s on 16 vCPUs (Intel Xeon).", "rev-vdW-DF2 single point on a slab in our DFT code, with a search for lower electronic states, 3 runs (76 to 92 atoms): 122 to 1,345 s each on 16 vCPUs (Intel Xeon).", "r²SCAN+rVV10 single point on a slab in our DFT code, with a search for lower electronic states, 2 runs (76 to 92 atoms): 477 to 644 s each on 16 vCPUs (AMD EPYC, Intel Xeon).", "optB88-vdW single point on a slab in our DFT code, with a search for lower electronic states, 2 runs (76 to 92 atoms): 120 to 224 s each on 16 vCPUs (Intel Xeon).", "RPBE single point on a slab in our DFT code, with a search for lower electronic states, 2 runs (76 to 92 atoms): 68 to 178 s each on 16 vCPUs (AMD EPYC, Intel Xeon).", "searches for saddles and their ends with a learned potential, and not DFT (92 atoms): 12 s on one shared H100.", "rev-vdW-DF2 relaxation of a held top in our DFT code, with the learned potential PET-MAD choosing the steps (92 atoms): 118 s on 16 vCPUs (AMD EPYC).", "rev-vdW-DF2 force constants of an adsorbate by finite differences in our DFT code, 3 runs (92 atoms): 685 to 2,213 s each on 16 vCPUs (AMD EPYC, Intel Xeon)."]}